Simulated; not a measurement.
{"material": "amorphous In₂O₃ on monolayer MoS₂", "family": "amorphous insulators on monolayer channels", "design": {"channel": "MoS2", "host": "In", "guest": null, "share": 0.1, "nitrogen": 0}, "what": "one periodic stack of amorphous In₂O₃ and monolayer MoS₂, with two interfaces", "formula": "In52Mo12H8O82S24", "method": "A stack is periodic, with one perfect trigonal prismatic sheet of 12 formula units between the two faces of a film of the insulator. The film was melted and quenched alone by the learned potential PET-MAD, with every mass set to 25 u, and four hydrogens on each face, which extra anions balance (two H₂O in an oxide). Restraints kept it within 21 Å, the anions apart, and each hydrogen on an anion near its face. That potential, with D3's dispersion, laid the sheet on the film and set the stack's height. Then r²SCAN+rVV10 relaxed its atoms for up to about eight steps at Γ, and r²SCAN at one other k-point lined up the sheet and the film's middle by the potentials at their atoms. The insulator's edges are medians over 6 cells of the glass alone, which PET-MAD quenched and r²SCAN relaxed. They are from PBE0 with 1/ε∞ of exact exchange, in one snapshot of PET-MAD's zero-point and 300 K vibrations. The sheet is cut from the 2H crystal, as r²SCAN+rVV10 relaxes that. Its edges are the free sheet's in HSE06, each moved as spin–orbit coupling moves r²SCAN's. The code is our DFT code, but for the crystal, the spin–orbit shifts and the glass's ε∞, which are VASP's.", "check_against_measurements": {"summary": "This method failed its check, against 20 barriers for holes by photoemission on MoS₂ and WS₂ of one or more layers. A change of insulator was 1.31 eV off (root mean square), where 0.5 was allowed and predicting no change gives 1.28. The values were 1.0 eV off, and the worst, one each of TiO₂ and ZnO, 2.5 eV. Three changes of channel on silica were 0.95 eV off, against 0.57. Six conduction edges by internal photoemission were from 0.4 eV too low to 1.4 eV too high. These figures are from before hydrogen was tethered to the anions in the melt. The channel's gap, which the barrier for electrons subtracts, is unchecked, as are the density, the permittivity and the bonds.", "properties": {}}, "caveats": ["The barriers rest on the dipoles of the film's faces, which the potential and the assumed amount of hydrogen set, and the standard errors leave that out. The potential feels no long-range field, and nothing keeps a film unpolarised. So a stack's barriers are for the film's middle, between faces whose own can differ by 2 eV. An insulator that is grown on a sheet may meet it quite differently, and its screening of the sheet's gap isn't included.", "A stack has a gap if r²SCAN gives it over 0.3 eV at its one k-point. The others are averaged in, and the mean is unsound if they are the majority.", "By our own rule, a cell is partly crystallised if its cations' strongest Bragg peak is over half a perfect crystal's. Glassy ones have 0.15 to 0.4 of it, and some lie between.", "The hybrid's gaps of these glasses can miss those of real films by about 2 eV either way. Silica's is 9.9 eV against a measured 8.9 (Afanas'ev and Stesmans, 2000).", "The quick quench leaves defects in some films, such as molecules of water, or silicon with under four anions."], "this_stack": {"electron_barrier_ev": -0.493, "hole_barrier_ev": 0.758, "r2scan_gap_at_one_k_point_ev": 1.606}, "mean_of_all_stacks": {"electron_barrier_ev": -0.743, "hole_barrier_ev": 1.008, "percent_with_a_gap": 100.0}, "partly_crystallised": false, "strongest_bragg_peak_of_the_cations": 0.414, "closest_pair_across_without_hydrogen": {"atoms": "S–O", "angstrom": 2.66}, "hydrogens_on_no_anion": 0, "oxygens_with_two_or_more_hydrogens": 0, "quench_ps": 15.0, "structure_from_learned_potential": {"lattice_angstrom": [[11.0, 0.0, 0.0], [-5.5, 9.526, 0.0], [0.0, 0.0, 25.45]], "sites_fractional": [["Mo", 0.144, 0.6805, 0.0504], ["S", 0.8103, 0.3475, 0.9884], ["S", 0.8119, 0.3482, 0.1109], ["Mo", 0.3132, 0.0158, 0.0499], ["S", 0.9783, 0.6812, 0.9893], ["S", 0.9771, 0.6808, 0.1115], ["Mo", 0.1452, 0.1845, 0.0483], ["S", 0.8107, 0.8469, 0.9891], ["S", 0.8099, 0.8471, 0.1114], ["Mo", 0.3114, 0.5146, 0.0496], ["S", 0.9769, 0.1812, 0.9876], ["S", 0.978, 0.1812, 0.1094], ["Mo", 0.4767, 0.8468, 0.0499], ["S", 0.1447, 0.5155, 0.9884], ["S", 0.1446, 0.5134, 0.111], ["Mo", 0.4777, 0.3484, 0.0498], ["S", 0.1452, 0.0145, 0.9891], ["S", 0.1443, 0.019, 0.109], ["Mo", 0.6442, 0.6816, 0.0498], ["S", 0.3134, 0.3502, 0.9877], ["S", 0.3107, 0.3482, 0.1106], ["Mo", 0.8116, 0.013, 0.0496], ["S", 0.478, 0.682, 0.9885], ["S", 0.4775, 0.6813, 0.111], ["Mo", 0.6443, 0.1826, 0.0501], ["S", 0.3102, 0.8473, 0.9891], ["S", 0.3112, 0.8482, 0.111], ["Mo", 0.8115, 0.5144, 0.0499], ["S", 0.4782, 0.183, 0.9892], ["S", 0.4778, 0.1827, 0.1113], ["Mo", 0.9756, 0.8464, 0.0501], ["S", 0.6454, 0.5147, 0.9886], ["S", 0.6441, 0.5146, 0.1107], ["Mo", 0.9777, 0.3478, 0.0491], ["S", 0.6449, 0.0143, 0.9897], ["S", 0.6452, 0.0148, 0.1103], ["O", 0.3526, 0.5339, 0.2272], ["O", 0.8362, 0.4206, 0.349], ["In", 0.486, 0.4603, 0.2553], ["O", 0.5224, 0.3886, 0.3355], ["In", 0.5608, 0.5811, 0.3753], ["In", 0.5302, 0.0407, 0.2908], ["In", 0.1017, 0.0039, 0.8778], ["O", 0.271, 0.1914, 0.8502], ["O", 0.9243, 0.5408, 0.87], ["In", 0.6421, 0.3439, 0.3932], ["In", 0.9902, 0.4815, 0.7056], ["In", 0.1238, 0.6348, 0.8339], ["O", 0.0481, 0.1669, 0.7542], ["O", 0.4411, 0.6078, 0.628], ["In", 0.3926, 0.1645, 0.7006], ["O", 0.8553, 0.0817, 0.4199], ["In", 0.473, 0.361, 0.8311], ["In", 0.5195, 0.9565, 0.8257], ["O", 0.4931, 0.3724, 0.5818], ["O", 0.094, 0.826, 0.8382], ["In", 0.4671, 0.975, 0.5955], ["In", 0.325, 0.198, 0.3401], ["O", 0.0369, 0.0924, 0.6188], ["In", 0.9568, 0.4191, 0.4946], ["O", 0.1655, 0.4687, 0.6748], ["O", 0.4904, 0.0477, 0.8897], ["In", 0.0005, 0.0422, 0.3696], ["O", 0.2093, 0.5631, 0.3077], ["In", 0.7734, 0.2541, 0.6055], ["In", 0.8082, 0.455, 0.2702], ["O", 0.2992, 0.2657, 0.2632], ["In", 0.2635, 0.6135, 0.6054], ["O", 0.6514, 0.8636, 0.8381], ["O", 0.5912, 0.1505, 0.5465], ["O", 0.1144, 0.6724, 0.7481], ["In", 0.8067, 0.7466, 0.4642], ["O", 0.2861, 0.2811, 0.6684], ["O", 0.4774, 0.3525, 0.7466], ["In", 0.8621, 0.0222, 0.7964], ["In", 0.7924, 0.7506, 0.2718], ["O", 0.4268, 0.6359, 0.7497], ["O", 0.6405, 0.5718, 0.8358], ["In", 0.3269, 0.3669, 0.4622], ["O", 0.9859, 0.6203, 0.4645], ["O", 0.2293, 0.9769, 0.7202], ["O", 0.4847, 0.9737, 0.7471], ["O", 0.6778, 0.9099, 0.5274], ["O", 0.6576, 0.0357, 0.6322], ["O", 0.7303, 0.1163, 0.3245], ["O", 0.0468, 0.4153, 0.8166], ["In", 0.8927, 0.2674, 0.3771], ["O", 0.8976, 0.927, 0.2261], ["O", 0.0308, 0.2064, 0.2173], ["In", 0.8704, 0.6244, 0.5824], ["O", 0.9492, 0.9125, 0.5119], ["In", 0.158, 0.8736, 0.6449], ["O", 0.7575, 0.2859, 0.4461], ["O", 0.7669, 0.7567, 0.5998], ["O", 0.4214, 0.5551, 0.5095], ["O", 0.9359, 0.6826, 0.2977], ["O", 0.4738, 0.8483, 0.3424], ["O", 0.5739, 0.66, 0.2985], ["In", 0.9573, 0.6583, 0.3848], ["O", 0.4513, 0.1062, 0.3571], ["O", 0.9119, 0.8452, 0.9088], ["In", 0.8476, 0.0716, 0.2659], ["O", 0.8109, 0.4172, 0.5521], ["In", 0.3622, 0.9142, 0.4046], ["O", 0.2011, 0.1698, 0.4077], ["O", 0.349, 0.8718, 0.2549], ["In", 0.0509, 0.8339, 0.7591], ["O", 0.8827, 0.2609, 0.6789], ["O", 0.8147, 0.9104, 0.3269], ["O", 0.5532, 0.9613, 0.4404], ["O", 0.627, 0.2429, 0.2496], ["O", 0.9883, 0.1104, 0.8621], ["O", 0.4989, 0.3271, 0.4522], ["O", 0.6196, 0.2999, 0.8541], ["In", 0.8754, 0.0051, 0.5628], ["O", 0.6338, 0.7532, 0.4277], ["In", 0.1771, 0.7399, 0.5076], ["In", 0.0666, 0.2372, 0.6778], ["O", 0.9651, 0.4241, 0.2368], ["O", 0.1393, 0.011, 0.3112], ["In", 0.1164, 0.0755, 0.2324], ["O", 0.0767, 0.7753, 0.5745], ["In", 0.631, 0.7055, 0.7798], ["In", 0.8519, 0.6805, 0.8593], ["In", 0.4907, 0.7651, 0.4865], ["In", 0.219, 0.5699, 0.3875], ["O", 0.2104, 0.2066, 0.5153], ["In", 0.6063, 0.343, 0.5207], ["In", 0.5627, 0.5904, 0.5701], ["O", 0.3739, 0.7958, 0.5506], ["O", 0.8331, 0.4543, 0.7599], ["O", 0.3327, 0.0631, 0.6183], ["In", 0.1482, 0.3851, 0.2625], ["In", 0.7913, 0.816, 0.6757], ["O", 0.6029, 0.2336, 0.6812], ["In", 0.1556, 0.8275, 0.2883], ["O", 0.8833, 0.2068, 0.5427], ["In", 0.1417, 0.2888, 0.8233], ["O", 0.3423, 0.4597, 0.8331], ["In", 0.4096, 0.7161, 0.2743], ["O", 0.0191, 0.2219, 0.3232], ["O", 0.3017, 0.7921, 0.6537], ["O", 0.7428, 0.1346, 0.7976], ["O", 0.646, 0.6108, 0.7057], ["O", 0.6968, 0.5428, 0.2355], ["In", 0.4104, 0.4887, 0.6951], ["In", 0.6882, 0.4435, 0.7074], ["O", 0.8527, 0.5036, 0.6509], ["In", 0.2779, 0.2125, 0.5899], ["In", 0.3345, 0.7631, 0.7341], ["In", 0.6825, 0.0943, 0.7121], ["In", 0.1347, 0.0166, 0.4707], ["O", 0.2709, 0.9436, 0.4735], ["In", 0.7116, 0.0991, 0.4891], ["O", 0.9807, 0.8628, 0.4113], ["O", 0.0575, 0.4026, 0.4267], ["O", 0.1733, 0.761, 0.3639], ["O", 0.7309, 0.9183, 0.7284], ["O", 0.1515, 0.9102, 0.2105], ["O", 0.1189, 0.5422, 0.5469], ["O", 0.3041, 0.715, 0.446], ["O", 0.6273, 0.9407, 0.2394], ["In", 0.8251, 0.3453, 0.8272], ["In", 0.6713, 0.93, 0.3786], ["O", 0.741, 0.5793, 0.4027], ["O", 0.3508, 0.4804, 0.3941], ["O", 0.9657, 0.7954, 0.684], ["O", 0.8619, 0.8182, 0.7908], ["O", 0.7177, 0.5856, 0.5211], ["O", 0.3343, 0.7588, 0.8214], ["H", 0.9348, 0.3788, 0.2031], ["H", 0.6149, 0.9457, 0.202], ["H", 0.2447, 0.9299, 0.2006], ["H", 0.5913, 0.2424, 0.215], ["H", 0.6641, 0.8374, 0.873], ["H", 0.3617, 0.5363, 0.8084], ["H", 0.5378, 0.0353, 0.9193], ["H", 0.5698, 0.207, 0.8723]]}, "structure_after_r2scan": {"lattice_angstrom": [[11.0, 0.0, 0.0], [-5.5, 9.526, 0.0], [0.0, 0.0, 25.45]], "sites_fractional": [["Mo", 0.1175, 0.7166, 0.0534], ["S", 0.7844, 0.385, 0.9915], ["S", 0.7856, 0.384, 0.1146], ["Mo", 0.2862, 0.0512, 0.0526], ["S", 0.951, 0.7161, 0.9927], ["S", 0.9514, 0.717, 0.1156], ["Mo", 0.1184, 0.219, 0.0516], ["S", 0.7864, 0.8837, 0.9914], ["S", 0.7842, 0.8838, 0.1144], ["Mo", 0.2853, 0.5508, 0.0524], ["S", 0.9513, 0.2181, 0.9903], ["S", 0.9517, 0.2181, 0.1129], ["Mo", 0.4519, 0.8834, 0.052], ["S", 0.1184, 0.5515, 0.991], ["S", 0.1189, 0.5499, 0.1141], ["Mo", 0.451, 0.3841, 0.0525], ["S", 0.1178, 0.049, 0.9916], ["S", 0.1193, 0.0536, 0.1132], ["Mo", 0.6185, 0.7182, 0.0526], ["S", 0.2857, 0.385, 0.9904], ["S", 0.2835, 0.3835, 0.1137], ["Mo", 0.7864, 0.0506, 0.0524], ["S", 0.4522, 0.7172, 0.9907], ["S", 0.4514, 0.7175, 0.1139], ["Mo", 0.6186, 0.2184, 0.0531], ["S", 0.2832, 0.8828, 0.9911], ["S", 0.2876, 0.8841, 0.113], ["Mo", 0.7852, 0.5509, 0.0538], ["S", 0.4524, 0.218, 0.9912], ["S", 0.4516, 0.218, 0.1145], ["Mo", 0.9507, 0.8824, 0.0535], ["S", 0.6195, 0.5512, 0.9914], ["S", 0.6165, 0.551, 0.1143], ["Mo", 0.9514, 0.3842, 0.0522], ["S", 0.6207, 0.0521, 0.9921], ["S", 0.6187, 0.0501, 0.1137], ["O", 0.3597, 0.5298, 0.2255], ["O", 0.843, 0.4113, 0.3482], ["In", 0.4911, 0.4546, 0.2551], ["O", 0.5268, 0.3799, 0.3344], ["In", 0.5672, 0.5725, 0.3755], ["In", 0.5346, 0.0337, 0.2901], ["In", 0.1053, 0.9938, 0.8745], ["O", 0.2756, 0.1814, 0.8484], ["O", 0.9324, 0.5323, 0.87], ["In", 0.6479, 0.3352, 0.3907], ["In", 0.9985, 0.4675, 0.7064], ["In", 0.1321, 0.6277, 0.832], ["O", 0.0507, 0.1586, 0.7545], ["O", 0.446, 0.5914, 0.6255], ["In", 0.4162, 0.1301, 0.7074], ["O", 0.8577, 0.0734, 0.42], ["In", 0.4782, 0.3517, 0.8275], ["In", 0.5268, 0.9527, 0.8234], ["O", 0.5445, 0.383, 0.5848], ["O", 0.1, 0.8138, 0.8349], ["In", 0.4855, 0.9636, 0.592], ["In", 0.3282, 0.1922, 0.3412], ["O", 0.9679, 0.027, 0.6379], ["In", 0.9687, 0.4073, 0.4943], ["O", 0.1723, 0.4565, 0.6736], ["O", 0.4745, 0.0364, 0.8846], ["In", 0.0057, 0.0332, 0.3712], ["O", 0.2173, 0.5517, 0.308], ["In", 0.7819, 0.2548, 0.6069], ["In", 0.8157, 0.448, 0.2694], ["O", 0.2998, 0.2635, 0.2642], ["In", 0.27, 0.6, 0.6053], ["O", 0.6559, 0.8543, 0.8361], ["O", 0.6028, 0.1491, 0.546], ["O", 0.1252, 0.661, 0.7464], ["In", 0.8144, 0.7465, 0.4637], ["O", 0.2835, 0.2686, 0.6607], ["O", 0.4807, 0.3323, 0.7425], ["In", 0.866, 0.012, 0.7966], ["In", 0.7965, 0.741, 0.2724], ["O", 0.4323, 0.6207, 0.7467], ["O", 0.6486, 0.5626, 0.8321], ["In", 0.3347, 0.3552, 0.4629], ["O", 0.9986, 0.6057, 0.4616], ["O", 0.2193, 0.9731, 0.7165], ["O", 0.4843, 0.9753, 0.7433], ["O", 0.6694, 0.8974, 0.5286], ["O", 0.673, 0.027, 0.6301], ["O", 0.7349, 0.1084, 0.3241], ["O", 0.0531, 0.4082, 0.8132], ["In", 0.8981, 0.2585, 0.3762], ["O", 0.902, 0.9168, 0.2269], ["O", 0.0324, 0.1974, 0.2167], ["In", 0.8787, 0.6184, 0.5848], ["O", 0.9486, 0.92, 0.5116], ["In", 0.1693, 0.8638, 0.6429], ["O", 0.7623, 0.2811, 0.4465], ["O", 0.7737, 0.7459, 0.6001], ["O", 0.4335, 0.5441, 0.5087], ["O", 0.9412, 0.6741, 0.2972], ["O", 0.4785, 0.8423, 0.3411], ["O", 0.5778, 0.6518, 0.2986], ["In", 0.9644, 0.651, 0.3847], ["O", 0.4555, 0.0998, 0.3565], ["O", 0.9215, 0.837, 0.907], ["In", 0.8515, 0.061, 0.2664], ["O", 0.8316, 0.4176, 0.5505], ["In", 0.366, 0.9059, 0.4037], ["O", 0.2065, 0.1616, 0.4107], ["O", 0.3528, 0.8646, 0.2537], ["In", 0.0533, 0.8133, 0.7557], ["O", 0.8924, 0.2507, 0.6796], ["O", 0.8199, 0.9007, 0.328], ["O", 0.5575, 0.9545, 0.4397], ["O", 0.6334, 0.2351, 0.2492], ["O", 0.9925, 0.1035, 0.862], ["O", 0.51, 0.3226, 0.4513], ["O", 0.6239, 0.2898, 0.8509], ["In", 0.8592, 0.987, 0.5679], ["O", 0.6387, 0.7462, 0.4273], ["In", 0.1834, 0.7288, 0.5067], ["In", 0.0723, 0.2213, 0.6768], ["O", 0.9715, 0.4144, 0.2369], ["O", 0.1449, 0.0059, 0.3118], ["In", 0.1204, 0.0695, 0.2323], ["O", 0.0842, 0.7714, 0.5717], ["In", 0.6393, 0.6966, 0.7758], ["In", 0.8595, 0.6722, 0.8573], ["In", 0.4924, 0.7523, 0.485], ["In", 0.2231, 0.5558, 0.3876], ["O", 0.239, 0.1992, 0.5211], ["In", 0.6371, 0.3488, 0.5149], ["In", 0.5786, 0.5892, 0.569], ["O", 0.3776, 0.7834, 0.5494], ["O", 0.8412, 0.4524, 0.7591], ["O", 0.3561, 0.0508, 0.6201], ["In", 0.1557, 0.3749, 0.2622], ["In", 0.8196, 0.8259, 0.6752], ["O", 0.6217, 0.2256, 0.6801], ["In", 0.1602, 0.8224, 0.2878], ["O", 0.8885, 0.1956, 0.5437], ["In", 0.1465, 0.2804, 0.8223], ["O", 0.349, 0.4496, 0.83], ["In", 0.4135, 0.7089, 0.2735], ["O", 0.0246, 0.2113, 0.3232], ["O", 0.3107, 0.7807, 0.653], ["O", 0.7442, 0.1249, 0.797], ["O", 0.6553, 0.6031, 0.7024], ["O", 0.7012, 0.5336, 0.2352], ["In", 0.4168, 0.4717, 0.6922], ["In", 0.697, 0.4371, 0.7046], ["O", 0.8601, 0.4816, 0.6485], ["In", 0.3421, 0.22, 0.5898], ["In", 0.3445, 0.7501, 0.7325], ["In", 0.6953, 0.0822, 0.7105], ["In", 0.1405, 0.0093, 0.4751], ["O", 0.2738, 0.9329, 0.4728], ["In", 0.7181, 0.0913, 0.4884], ["O", 0.9901, 0.8559, 0.4129], ["O", 0.0652, 0.3847, 0.4266], ["O", 0.1793, 0.7548, 0.3624], ["O", 0.7293, 0.9045, 0.7293], ["O", 0.1588, 0.9084, 0.2103], ["O", 0.1324, 0.5316, 0.5448], ["O", 0.3097, 0.7055, 0.444], ["O", 0.6324, 0.9341, 0.2386], ["In", 0.8318, 0.3399, 0.8255], ["In", 0.6744, 0.9219, 0.3781], ["O", 0.7485, 0.5726, 0.4014], ["O", 0.3577, 0.4697, 0.3948], ["O", 0.9694, 0.7628, 0.6798], ["O", 0.8715, 0.8115, 0.787], ["O", 0.7345, 0.5851, 0.5185], ["O", 0.3454, 0.7527, 0.8185], ["H", 0.938, 0.3593, 0.2051], ["H", 0.6195, 0.9406, 0.2014], ["H", 0.2531, 0.9274, 0.2021], ["H", 0.5971, 0.237, 0.2148], ["H", 0.665, 0.8257, 0.8712], ["H", 0.3694, 0.5252, 0.8046], ["H", 0.5072, 0.0187, 0.9172], ["H", 0.5704, 0.1968, 0.8689]]}, "definitions": "The barrier for holes is the channel's valence edge less the insulator's, and that for electrons is the insulator's conduction edge less the channel's. By our own rule, the glass's valence edge passes over one filled level for every 20 anions, which in oxides usually puts it 0.2 to 0.7 eV under the highest, and with nitrogen can put it further. Its conduction edge passes over up to as many empty levels that are spread over fewer than ten atoms.", "run_times": ["r²SCAN and HSE06 on the channel in our DFT code, 2 runs (3 to 12 atoms): 8 to 30 s each on 16 vCPUs (AMD EPYC, Intel Xeon).", "melt, quench and vibrations of the glass with PET-MAD, 6 runs (115 atoms): 1,498 to 3,510 s each on 4 vCPUs (AMD EPYC, Intel Xeon).", "r²SCAN relaxation of the glass in our DFT code, 6 runs (115 atoms): 99 to 531 s each on 16 vCPUs (AMD EPYC, Intel Xeon).", "levels of the glass in our DFT code, once with HSE06 and twice with dielectric-dependent PBE0, 6 runs (115 atoms): 359 to 813 s each on 16 vCPUs (AMD EPYC, Intel Xeon).", "melt and quench of the film with PET-MAD, 16 runs (142 atoms): 1,908 to 4,315 s each on 4 vCPUs (AMD EPYC).", "relaxation of the sheet on the film with PET-MAD and D3, 16 runs (178 atoms): 395 to 1,092 s each on 4 vCPUs (AMD EPYC).", "r²SCAN+rVV10 relaxation of the stack in our DFT code, 16 runs (178 atoms): 59 to 210 s each on 16 vCPUs (AMD EPYC, Intel Xeon)."]}